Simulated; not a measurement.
{"defect": "a vacancy of O", "place": "2.1 Å from the electrode's outer plane at interface 2", "stack": "monoclinic HfO₂(010) between Pt(111) electrodes", "series": ["A vacancy of O (3-fold in the interior), in a stack of monoclinic HfO₂(010) between Pt(111) electrodes, by its depth", "A vacancy of O at the interface, for monoclinic HfO₂ between electrodes, by the electrode", "A vacancy of O (4-fold in the interior), in a stack of monoclinic HfO₂(010) between Pt(111) electrodes, by its depth"], "model": "The clean cell has 248 atoms and an area of 107 Å², with sides of 11.0 and 10.2 Å. It repeats the electrode and the oxide with no vacuum, so it's a shorted capacitor with two interfaces, whose outer planes of metal are 21.2 Å apart. The electrode is 5 atomic planes of fcc Pt(111). It's strained by +2.0% and −2.7% in the plane, to fit the oxide, which has r²SCAN's lattice. The oxide has its exact formula, with no further oxygen for the electrode. From interface 1 to 2, its planes of 8 cations have 8, 16, 16, 16, 16, 16, 16 and 8 O atoms before, between and after them. The learned potential PET-MAD annealed its faces from 2200 K, with springs that kept the electrode whole and the layers from mixing. r²SCAN took the lowest of 3 such stacks, tried 28 local disturbances on it (none of the last round lowered it by over 0.06 eV), and relaxed its atoms and period. It is one model, and a real interface has many structures.", "method": "Plane-wave PAW DFT, with waves that fade out about a cutoff of 510 eV and end at 561, a shifted 2×2×1 k-mesh and 0.2 eV of Gaussian smearing, extrapolated to none. The meta-GGA r²SCAN relaxed all the atoms. The screened hybrid HSE06, the meta-GGA LAK and the GGA PBEsol are single points on its structures. Each functional's last run had a search for lower electronic states, and a free spin unless a note says otherwise. A hybrid gives the oxide the widest gap of these, and is the least suited to the metal. The learned potential PET-MAD relaxed 11 starts at this site. r²SCAN relaxed 3 of the resulting forms. Before r²SCAN's lowest form was chosen, another learned potential relaxed 64 distortions of the best so far, which gave no new form to try. The lattice is the clean stack's. Every formation energy includes r²SCAN's step to a 4×4×1 mesh, which is −0.04 eV. The oxide's band edges are its bulk's in the same functional, lined up by the potential at its inner atoms. The cell is neutral, so any charge on the defect comes from the electrodes, whose Fermi level sets it. Every value is for this cell's 9.4 × 10¹³ defects per cm², with no correction to a lone defect. Inside the oxide that density favours smaller charges, lowers a positive defect's levels and raises a negative one's. No value has vibrations or temperature.", "known_errors": "Against 10 measured barriers for electrons, in stacks with stoichiometric interfaces, HSE06 was 1.34 eV off on average (42% of their size), mostly too low. That failed our check, as it did no better between like cases than predicting no change. Against 8 measured barriers for electrons, in stacks with oxidised interfaces, HSE06 was 0.80 eV off on average (25% of their size), mostly too low. That failed our check, as it did no better between like cases than predicting no change. A defect's shift of the barrier had the measured sign in 9 of 9 cases in HSE06, as a median over sites, though 7 of those medians were under 0.1 eV. No formation energy or size of a shift was checked. Where this model's barriers differ from a real gate's, a defect inside the oxide can take another charge there, and its energy differs by about its charge times that. In r²SCAN, doubling the cell's area (at one k-point) lowered the formation energies of charged defects inside the oxide by 0.07 to 0.21 eV in HfO₂ (four cases, averaging 3.5% of their mean size) and by 0.4 to 0.5 eV in SiO₂ (three, 23%). It moved two in amorphous Al₂O₃ by −0.1 and +0.7 eV, the second of which had rebuilt the small cell's glass, and two at an interface by up to 0.06 eV. A harder search, from other random starts, agreed within 0.02 eV in 22 of 23 sampled cases, and lowered one O vacancy in a glass by 1.4 eV (23%). Both used only PET-MAD. Further starts from another learned potential lowered 5 of 50 cases by over 0.1 eV, by a median of 0.4 eV (19%) and up to 4.8, and the method says whether this case had those. No search annealed, so a lower form can still be missed, above all in a glass.", "notes": ["With a free spin HSE06 makes a false magnet of this electrode (0.34 μB on its average atom), so its values here have no spin.", "With a free spin LAK makes a false magnet of this electrode (0.29 μB on its average atom), so its values here have no spin."], "conventions": "A formation energy exchanges atoms with O₂ molecules. Edges and peaks count from the Fermi level, and the near atoms' places from the defect, with z rising through the oxide from interface 1 to 2. The barrier runs from the Fermi level to the oxide's conduction edge. The bands' shift fades towards a far electrode because the two are shorted. The barrier's shift follows that of the bands back to the nearer interface, and a positive one raises the electrode's effective work function. A peak is one in the density of Kohn–Sham states on the oxide's atoms near the defect, between −5 and +2.8 eV, and isn't a charge transition level. An orbital of both spins that lay wholly on those atoms would count as two states. The energy of moving this site's O atom elsewhere is the vacancy's formation energy plus that of the O in its new place, in a separate cell with r²SCAN's structure, so the two don't interact. A negative scavenging energy means that the electrode's interior would take it. An O that is added at the interface often takes another's site and pushes that one along it or into the oxide, so its energy depends on this model's structure.", "the_site_in_the_clean_stack_in_r²SCAN": [{"atom": "O247", "bonds_angstrom": ["Hf 2.11", "Pt 2.13", "Hf 2.17", "Hf 2.36"], "bader_charge": -1.24}], "formation_energy_eV": {"HSE06": 2.41, "LAK": 2.57, "r²SCAN": 2.75, "PBEsol": 2.74}, "scavenging_energies_eV": {"between the electrode's inner atoms": {"HSE06": 3.57, "LAK": 3.83, "r²SCAN": 3.84, "PBEsol": 3.83}}, "moving_its_O_to_the_nearer_interface_eV": {"HSE06": 0.0, "LAK": 0.08, "r²SCAN": 0.02, "PBEsol": 0.01}, "electron_barrier_of_the_clean_interface_eV": {"HSE06": 2.59, "LAK": 2.23, "r²SCAN": 2.11, "PBEsol": 1.79}, "shift_of_that_barrier_eV": {"HSE06": -0.36, "LAK": -0.34, "r²SCAN": -0.33, "PBEsol": -0.29}, "agreement_of_the_functionals": {"formation_energy": "the same sign in all, with a spread of 0.34 eV, or 13% of its mean size", "shift_of_the_barrier": "the same sign in all, with a spread of 0.07 eV, or 21% of its mean size"}, "relaxed_structure": {"r²SCAN": {"bonds_angstrom": {"Hf238": {"O230": 1.96, "O226": 2.1, "O223": 2.18, "O246": 2.19, "Pt12": 2.7, "Pt8": 3.16, "Pt11": 3.45}, "Pt11": {"Pt8": 2.65, "Pt14": 2.75, "Pt26": 2.76, "Pt15": 2.77, "Pt29": 2.78, "Pt7": 2.78, "Pt12": 2.82, "Pt25": 2.83, "Pt10": 2.99, "Hf238": 3.45}, "Hf237": {"O244": 2.01, "O229": 2.03, "O225": 2.04, "O241": 2.09, "Pt10": 2.59}, "Hf233": {"O217": 1.98, "O241": 2.0, "O229": 2.02, "O246": 2.07, "O228": 2.26, "O223": 2.28}}, "distances_across_the_vacancy_angstrom": {"Hf237–Hf233": {"now": 3.24, "clean": 3.07}, "Hf238–Hf233": {"now": 3.35, "clean": 3.22}, "Pt11–Hf237": {"now": 3.47, "clean": 3.28}, "Hf238–Pt11": {"now": 3.45, "clean": 3.33}, "Pt11–Hf233": {"now": 3.91, "clean": 3.84}, "Hf238–Hf237": {"now": 4.6, "clean": 4.18}}, "largest_move_of_a_host_atom_angstrom": {"within 5 Å": 0.54, "beyond": 0.13}, "near_atoms_angstrom": {"O229": [-0.13, -1.07, -1.65], "Pt11": [0.03, -0.01, 2.19], "Hf238": [0.89, 1.99, -0.49], "O244": [-2.26, -0.42, -0.05], "Hf233": [1.81, -1.18, -1.08], "Hf237": [-1.2, -2.11, -0.28], "O246": [2.4, 0.48, -0.01], "O241": [0.83, -2.41, 0.15], "O226": [-0.84, 1.87, -1.68], "O223": [1.42, 0.76, -2.21], "Hf236": [-2.76, 1.32, -0.92], "Pt8": [-1.17, 2.33, 1.89], "Hf215": [-0.45, 0.24, -3.19], "Pt7": [-2.73, -0.17, 2.02], "Pt15": [2.8, -0.06, 2.06], "Pt12": [1.47, 2.41, 2.12], "Pt14": [1.29, -2.46, 2.18], "Pt10": [-1.46, -2.6, 2.26], "O230": [1.64, 3.62, -1.28], "O225": [-2.41, -3.0, -1.65], "O217": [2.26, -2.48, -2.52], "O228": [3.77, -0.55, -1.99], "Pt26": [0.1, 1.55, 4.47], "Pt29": [1.36, -0.88, 4.47], "Pt25": [-1.38, -0.94, 4.46]}}}, "electrons": {"HSE06": {"oxide_edges_nearest_the_defect_in_the_clean_stack_eV": {"valence": -3.09, "conduction": 2.59}, "those_edges_as_the_layer_of_defects_shifts_them_eV": {"valence": -3.36, "conduction": 2.32}, "peaks_that_it_adds_in_that_gap": "none found", "bader_electrons_gained_by_the_electrode": 0.87, "bader_charges": {"Hf238": 2.56, "Pt11": -0.2, "Hf237": 2.59, "Hf233": 2.69}, "their_changes_from_the_clean_stack": {"Hf238": -0.07, "Pt11": -0.34, "Hf237": -0.04, "Hf233": -0.02}, "shift_of_the_oxide's_bands_eV_by_distance_from_that_interface": {"5 Å": -0.27, "8 Å": -0.24, "11 Å": -0.18, "14 Å": -0.12, "17 Å": -0.06}}, "LAK": {"oxide_edges_nearest_the_defect_in_the_clean_stack_eV": {"valence": -2.57, "conduction": 2.23}, "those_edges_as_the_layer_of_defects_shifts_them_eV": {"valence": -2.82, "conduction": 1.98}, "peaks_that_it_adds_in_that_gap": "none found", "bader_electrons_gained_by_the_electrode": 0.9, "bader_charges": {"Hf238": 2.56, "Pt11": -0.2, "Hf237": 2.59, "Hf233": 2.68}, "their_changes_from_the_clean_stack": {"Hf238": -0.08, "Pt11": -0.34, "Hf237": -0.04, "Hf233": -0.02}, "shift_of_the_oxide's_bands_eV_by_distance_from_that_interface": {"5 Å": -0.25, "8 Å": -0.23, "11 Å": -0.17, "14 Å": -0.11, "17 Å": -0.06}}, "r²SCAN": {"oxide_edges_nearest_the_defect_in_the_clean_stack_eV": {"valence": -2.47, "conduction": 2.11}, "those_edges_as_the_layer_of_defects_shifts_them_eV": {"valence": -2.71, "conduction": 1.87}, "peaks_that_it_adds_in_that_gap": "none found", "bader_electrons_gained_by_the_electrode": 0.85, "bader_charges": {"Hf238": 2.51, "Pt11": -0.2, "Hf237": 2.54, "Hf233": 2.63}, "their_changes_from_the_clean_stack": {"Hf238": -0.07, "Pt11": -0.33, "Hf237": -0.04, "Hf233": -0.02}, "spin_on_the_near_atoms_muB": 0.0, "shift_of_the_oxide's_bands_eV_by_distance_from_that_interface": {"5 Å": -0.24, "8 Å": -0.22, "11 Å": -0.17, "14 Å": -0.1, "17 Å": -0.05}}, "PBEsol": {"oxide_edges_nearest_the_defect_in_the_clean_stack_eV": {"valence": -2.18, "conduction": 1.79}, "those_edges_as_the_layer_of_defects_shifts_them_eV": {"valence": -2.4, "conduction": 1.58}, "peaks_that_it_adds_in_that_gap": "none found", "bader_electrons_gained_by_the_electrode": 0.78, "bader_charges": {"Hf238": 2.38, "Pt11": -0.18, "Hf237": 2.42, "Hf233": 2.52}, "their_changes_from_the_clean_stack": {"Hf238": -0.08, "Pt11": -0.3, "Hf237": -0.04, "Hf233": -0.02}, "spin_on_the_near_atoms_muB": 0.0, "shift_of_the_oxide's_bands_eV_by_distance_from_that_interface": {"5 Å": -0.22, "8 Å": -0.2, "11 Å": -0.15, "14 Å": -0.09, "17 Å": -0.05}}}, "run_times": ["search of the defect's forms with the learned potential PET-MAD, 3 runs (247 to 249 atoms): 265 to 374 s each on 16 vCPUs (AMD EPYC).", "relaxation with r²SCAN, 12 runs (247 to 249 atoms): 144 to 761 s each on 16 vCPUs (AMD EPYC, Intel Xeon).", "single point with r²SCAN, 8 runs (247 to 249 atoms): 288 to 1,559 s each on 32 vCPUs (AMD EPYC, Intel Xeon).", "relaxations with a learned potential, and not DFT, 3 runs (247 to 249 atoms): 6 to 12 s each on one shared H100.", "single point with HSE06, 5 runs (247 to 249 atoms): 97 to 614 s each on one H200.", "single point with LAK (248 atoms): 2,996 s on 32 vCPUs (AMD EPYC).", "single point with LAK, 4 runs (247 to 249 atoms): 590 to 1,113 s each on 16 vCPUs (AMD EPYC, Intel Xeon).", "single point with PBEsol, 4 runs (247 to 249 atoms): 451 to 1,400 s each on 32 vCPUs (AMD EPYC, Intel Xeon).", "survey of an interstitial's places with the learned potential PET-MAD, 2 runs (249 atoms): 118 to 213 s each on 16 vCPUs (AMD EPYC)."]}